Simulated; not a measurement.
{"formula": "Ni0.75Mn0.25WO4", "space_group": "P2/c", "property": "random alloy", "of": {"alloy": "Ni1-xMnxWO4", "x": 0.25}, "method": {"name": "r²SCAN+U (U = 1.7 eV on Mn, 2.4 eV on Ni and 3 eV on W) on a special quasirandom cell of 96 atoms, at 0 K and without the entropy of mixing; the gap is HSE06's without spin–orbit coupling, from that cell's highest filled level to its lowest empty one", "program": "The DFT code, and icet 4.0 for the arrangement", "known_error": "In our tests on 44 magnetic insulators of 3d metals, HSE06 missed the measured gap, mostly an edge of absorption, by 0.7 eV on average, and was usually too wide."}, "notes": ["The gap is that of one small arrangement, whose outermost levels may lie on a few atoms, so it can differ in a larger cell.", "In our tests two codes' mixing energies differed by up to 1.3 meV per atom, which here would be 0.04 eV in the interaction parameter.", "r²SCAN+U can choose the wrong magnetic order for an end member, or give one to a crystal that really has none.", "The cell holds only 4 Mn atoms, so it is a rough stand-in for a random alloy.", "The distances are means over each shared site's 6 nearest atoms.", "The formation energy is relative to Mn's fitted energy, Ni's fitted energy, W's fitted energy and O₂'s fitted energy."], "structure": {"cell": {"a": 4.658, "b": 5.696, "c": 4.939, "beta": 90.24}, "sites": [[{"Ni": 0.75, "Mn": 0.25}, "2e", 0, 0.1629, 0.25], ["W", "2f", 0.5, 0.6797, 0.25], ["O", "4g", 0.2434, 0.1236, 0.599], ["O", "4g", 0.2831, 0.393, 0.0658]], "relaxed_in": "r²SCAN+U", "starting_structure": "one between the relaxed NiWO4 and MnWO4, both begun in the structure of NiWO4, which is a measured one from the Crystallography Open Database"}, "values": {"band_gap_eV": 3.02, "mixing_energy_meV_per_atom": 3.4, "interaction_parameter_eV_per_shared_site": 0.11, "formation_energy_eV_per_atom": -2.015, "net_spin_moment_μB_per_atom": 0.0, "mean_sizes_of_spin_moments_in_atomic_spheres_μB": {"Mn": 4.12, "Ni": 1.71}, "density_g_per_cm3": 7.74, "volume_Å3_per_atom": 10.92, "volume_above_vegards_law_percent": -0.1, "mean_nearest_neighbour_distances_Å": {"Ni–O": 2.07, "Mn–O": 2.14}}, "ground_state": {"method": "r²SCAN+U", "program": "dft", "energy_above_hull_meV_per_atom": 3}, "notes_on_the_results": {"notes": ["The cell's spins were started in the antiferromagnetic order that was found for NiWO4. No other start was tried, so a lower state may exist, and a real alloy's spins may be disordered. The mixing energy is taken from each end member's own lowest state, which for MnWO4 is antiferromagnetic.", "The structure is the supercell's average, in NiWO4's symmetry, and the atoms lie up to 0.08 Å from its sites. A learned potential took the relaxation's first steps, and DFT finished it."]}, "run_times": {"this_property": ["r²SCAN+U single point, 15 runs: from 8 s (12 atoms, 72 k-points, light settings) to 84 s (24 atoms, 150 k-points, spin-polarised) on 4 vCPUs, summing to 5.2 min.", "r²SCAN+U single point, 6 runs (24 atoms, spin-polarised, light settings): from 7 s (36 k-points) to 10 s (45 k-points) on 16 vCPUs (AMD EPYC), summing to 53 s.", "r²SCAN+U relaxation (12 atoms, 72 k-points, spin-polarised, 7 steps): 41 s on 4 vCPUs (Intel Xeon Platinum 8488C).", "r²SCAN+U single point with band energies, 3 runs (24 atoms, spin-polarised): from 61 s (150 k-points, bands at 26 k-points) to 69 s (24 k-points, bands at 15 k-points) on 4 vCPUs, summing to 3.3 min.", "r²SCAN+U+SOC single point with band energies (24 atoms, 24 k-points, bands at 15 k-points): 99 s on 16 vCPUs (AMD EPYC).", "The learned potential PET-OMat, first guess at the structure, which DFT may not use (12 atoms): 6 s on 4 vCPUs (AMD EPYC).", "r²SCAN+U single point, 13 runs (spin-polarised): from 10 s (12 atoms, 72 k-points, light settings) to 39 s (24 atoms, 32 k-points, light settings) on 4 vCPUs (Intel Xeon), summing to 5.0 min.", "r²SCAN+U single point, 8 runs (spin-polarised): from 7 s (24 atoms, 36 k-points, light settings) to 12 min (96 atoms, 4×4×4 k-mesh) on 16 vCPUs (Intel Xeon), summing to 13 min.", "r²SCAN+U relaxation, 2 runs (spin-polarised): 25 s (12 atoms, 72 k-points, 7 steps) and 5.5 min (96 atoms, 12 k-points, 6 steps) on 16 vCPUs (Intel Xeon).", "r²SCAN+U single point with band energies, 5 runs (spin-polarised): from 24 s (24 atoms, 150 k-points, bands at 25 k-points) to 15 min (96 atoms, 4×4×4 k-mesh, bands at 15 k-points) on 16 vCPUs (Intel Xeon), summing to 28 min.", "The learned potential PET-OMat, relaxations of the shaken end members, with the choice of their supercell (96 atoms): 46 s on 4 vCPUs (AMD EPYC).", "icet and the learned potential PET-OMat, search for a special quasirandom structure, and its relaxation to start DFT from (96 atoms): 32 s on 4 vCPUs (AMD EPYC).", "HSE06 single point with band energies (96 atoms, 8 k-points, bands at 2 k-points, spin-polarised): 5.2 min on 32 vCPUs (Intel Xeon).", "Together these used 17 vCPU-hours.", "Of these, the runs added for a random alloy's supercell (methods run: r²SCAN+U, a learned potential, HSE06) used 17 vCPU-hours.", "A calculation may also rest on runs that weren't added for it.", "Its runs, timed or not, include those on its pure end members."]}}